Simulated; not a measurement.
{"formula": "Mn6O7F5", "space_group": "P1", "property": "magnetic ground state among collinear orders", "method": {"name": "r²SCAN+U (U = 1.7 eV on Mn)", "program": "dft", "known_error": "On oxides and halides with a U in our tests, it told rightly whether a magnet has a net moment or is an antiferromagnet in 158 of 184, missed measured ordered moments by 0.3 μB on average, and gave an order to 10 of 11 that really have none. Its competing phases and elements may have used any of our builds. Put on one zero, their energies agreed within 0.13 meV per atom in nine of ten, but about one magnetic run in fifty ended in another state."}, "notes": ["The moments are spins alone, and a site's is that within a sphere whose radius is about 0.4 of its atom's shortest bond.", "A label such as Mn1 counts that element's sites, in the structure's order.", "In our tests on oxides, the gap in r²SCAN with a U missed measured ones by 0.5 eV on average, and was about as often too wide as too narrow."], "caution": "Some of these results are doubtful; see the notes after them.", "structure": {"cell": {"a": 4.691, "b": 5.556, "c": 7.595, "alpha": 83.97, "beta": 85.81, "gamma": 84.75}, "sites": [["Mn", "1a", 0, 0, 0], ["Mn", "1a", 0.0004, 0.6592, 0.352], ["Mn", "1a", 0.5036, 0.5034, 0.0156], ["Mn", "1a", 0.5356, 0.8453, 0.6894], ["Mn", "1a", 0.5449, 0.1863, 0.3419], ["Mn", "1a", 0.9811, 0.3467, 0.6824], ["O", "1a", 0.3176, 0.4631, 0.2481], ["O", "1a", 0.3254, 0.81, 0.9119], ["O", "1a", 0.7006, 0.8757, 0.4501], ["O", "1a", 0.7024, 0.2037, 0.1071], ["O", "1a", 0.7129, 0.5446, 0.7875], ["O", "1a", 0.8321, 0.0676, 0.7743], ["O", "1a", 0.83, 0.3829, 0.4677], ["F", "1a", 0.1746, 0.9505, 0.2374], ["F", "1a", 0.2013, 0.3141, 0.8904], ["F", "1a", 0.2034, 0.623, 0.598], ["F", "1a", 0.3138, 0.1483, 0.5782], ["F", "1a", 0.8154, 0.6955, 0.1126]], "relaxed_in": "r²SCAN+U (U = 1.7 eV on Mn)", "starting_structure": "a calculated one from the Materials Project"}, "values": {"magnetic_order": "ferrimagnetic", "kind_of_order_is_decided_in_this_method": true, "net_moment_μB_per_formula_unit": 15.0, "magnetisation_T": 0.89, "site_moments_μB": {"Mn1": 3.36, "Mn2": 3.38, "Mn3": -3.31, "Mn4": 3.34, "Mn5": 3.31, "Mn6": 2.64, "O3": -0.06, "F3": 0.07, "F5": 0.05}, "list_of_orders": [{"order": "the ground state's order (spins opposed in all of the Mn3–Mn5 pairs at 2.91 Å, none of the Mn1–Mn6 pairs at 2.93 Å, all of the Mn3–Mn4 pairs at 2.98 Å, none of the Mn4–Mn5 pairs at 3.08 Å, none of the Mn4–Mn6 pairs at 3.33 Å, all of the Mn3–Mn6 pairs at 3.39 Å, all of the Mn1–Mn3 pairs at 3.48 Å and all of the Mn2–Mn3 pairs at 3.81 Å)", "energy_meV_per_magnetic_atom": -14.0}, {"order": "spins opposed in all of the Mn3–Mn5 pairs at 2.91 Å, none of the Mn1–Mn6 pairs at 2.93 Å, all of the Mn3–Mn4 pairs at 2.98 Å, none of the Mn4–Mn5 pairs at 3.08 Å, all of the Mn4–Mn6 pairs at 3.33 Å, none of the Mn3–Mn6 pairs at 3.39 Å, half of the Mn1–Mn3 pairs at 3.48 Å and all of the Mn2–Mn3 pairs at 3.81 Å", "energy_meV_per_magnetic_atom": -10.6}, {"order": "spins opposed in all of the Mn3–Mn5 pairs at 2.91 Å, none of the Mn1–Mn6 pairs at 2.93 Å, none of the Mn3–Mn4 pairs at 2.98 Å, none of the Mn4–Mn5 pairs at 3.08 Å, none of the Mn4–Mn6 pairs at 3.33 Å, none of the Mn3–Mn6 pairs at 3.39 Å, none of the Mn1–Mn3 pairs at 3.48 Å and all of the Mn2–Mn3 pairs at 3.81 Å", "energy_meV_per_magnetic_atom": -6.8}, {"order": "spins opposed in all of the Mn3–Mn5 pairs at 2.91 Å, none of the Mn1–Mn6 pairs at 2.93 Å, none of the Mn3–Mn4 pairs at 2.98 Å, none of the Mn4–Mn5 pairs at 3.08 Å, all of the Mn4–Mn6 pairs at 3.33 Å, all of the Mn3–Mn6 pairs at 3.39 Å, half of the Mn1–Mn3 pairs at 3.48 Å and all of the Mn2–Mn3 pairs at 3.81 Å", "energy_meV_per_magnetic_atom": -3.0}, {"order": "parallel spins", "energy_meV_per_magnetic_atom": 0}]}, "ground_state": {"method": "r²SCAN+U", "program": "dft", "energy_above_hull_meV_per_atom": 44}, "notes_on_the_results": {"notes": ["By their coarse meshes of k-points, the list's energies can be several meV off.", "Another structure of this formula, one from the Materials Project in space group Cm, lies 18 meV per atom below the crystal.", "Spins are opposed in all of the Mn3–Mn5 pairs at 2.89 Å and in none of the Mn2–Mn6 pairs at 2.90 Å. The pairs that F bridges at over 140° are Mn–F–Mn at 3.86 Å (141°), all opposed; and Mn–F–Mn at 3.98 Å (140°), all parallel.", "This is the lowest state found from 44 collinear starts. The list's distances and energies, per Mn, are from rougher runs with fewer k-points, on the structure relaxed from parallel spins. With the two compared states relaxed and with the full k-points, this state lies 15.7 meV per Mn below parallel spins. The list leaves out further states, from −4.5 up.", "The electrons with a U may settle in several states, and this is the lowest that a search found in this cell."]}}